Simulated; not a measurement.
{"formula": "Ti2RhPdAl2", "space_group": "P-6m2", "property": "plasma frequency and Fermi velocity", "method": {"name": "r²SCAN", "program": "The DFT code and BoltzTraP2 26.3.1", "known_error": "In our tests on 28 metals, its plasma frequencies missed the measured ones by 13% in the median and were mostly too high, most of all in the magnets Fe and FeSn, at 1.7 and 2.6 times the measured."}, "notes": ["BoltzTraP2 interpolated the bands from 240 irreducible k-points. The sums over the Fermi surface are at 300 K, without spin–orbit coupling. The plasma frequency is Drude's, unscreened. All electrons are taken to have one mean free path λ, which isn't calculated. Correlations that make electrons heavier are left out.", "These are the figures of the magnetic order that is given, and can change much with that order."], "caution": "The crystal's structure or ground state is in some doubt; see the notes after the results.", "values": {"plasma_frequency_eV": 3.39, "rms_fermi_velocity_1e5_m_per_s": 3.45, "resistivity_times_mean_free_path_1e-16_ohm_m2": 15.7, "lowest_plasma_frequency_eV": 3.25, "highest_plasma_frequency_eV": 3.65, "resistivity_times_mean_free_path_along_best_axis_1e-16_ohm_m2": 12.6, "resistivity_times_mean_free_path_along_worst_axis_1e-16_ohm_m2": 18.0}, "structure": {"cell": {"a": 4.439, "c": 5.243}, "sites": [["Ti", "2g", 0, 0, 0.24], ["Rh", "1c", "1/3", "2/3", 0], ["Pd", "1f", "2/3", "1/3", 0.5], ["Al", "1d", "1/3", "2/3", 0.5], ["Al", "1e", "2/3", "1/3", 0]], "relaxed_in": "r²SCAN", "starting_structure": "a calculated one from the Open Quantum Materials Database"}, "ground_state": {"method": "r²SCAN", "program": "dft", "energy_above_hull_meV_per_atom": 41, "magnetic_order": "antiferromagnetic", "kind_of_order_is_decided_in_this_method": false}, "notes_on_the_results": {"notes": ["The plasma frequency is 3.25 eV in the ab plane and 3.65 along c, with a root mean square of 3.39. On their own k-mesh, these sums have 0.55 states per eV and atom at the Fermi level.", "The resistivity times λ is 18.0 × 10⁻¹⁶ Ω m² in the ab plane and 12.6 along c, with a harmonic mean of 15.7.", "The remaining notes are on the crystal's structure and ground state.", "The magnetic order is undecided, since the lowest states are too close to rank with confidence. Only some starts reach its moments, and DFT often gives such a metal moments that the real one lacks, so this one's may not be real."]}, "run_times": {"this_property": ["r²SCAN single point with band energies, 5 runs (12 atoms, 605 k-points, spin-polarised): from 26 s (bands at 48 k-points) to 51 s (bands at 320 k-points) on 16 vCPUs (AMD EPYC), summing to 3.3 min.", "BoltzTraP2, band interpolation and Boltzmann transport, 3 runs (12 atoms, 22 bands): from 7 s (48 irreducible k-points) to 8 s (240 irreducible k-points) on 4 vCPUs (AMD EPYC), summing to 23 s.", "Together these used 55 vCPU-minutes."]}}